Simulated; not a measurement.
{"material": "A free film of monoclinic (P2₁/c) HfO2 with (-111) faces, 5 layers of cations thick, at -3% biaxial strain, bare", "series": ["A free film of monoclinic (P2₁/c) HfO2 with (-111) faces, 5 layers of cations thick, bare. What changes is the strain.", "A free film of a compound in the phase monoclinic (P2₁/c) with (-111) faces, 5 layers of cations thick, at -3% biaxial strain, bare. What changes is the compound.", "A free film of HfO2 with faces that come from the fluorite cube's {111}, 5 layers of cations thick, at -3% biaxial strain, bare. What changes is the phase and its face."], "method": "Plane-wave PAW DFT in VASP 6.6.1, with static nuclei and a 600 eV cutoff, on a neutral periodic film of Hf20O40 with 14 Å of vacuum and a dipole correction. It was cut from the crystal's r²SCAN+rVV10 structure (indexed on a cell of 5.087, 5.183 and 5.249 Å at 90.0°, 99.3° and 90.0°), with a face of 6.492 × 7.044 Å at 63.7°. Energies are on a 1×2 k-mesh that is shifted off Γ. Levels are on a 2×2 one with Γ, which can miss a band's edge, and so are HSE06's energies, as differences from r²SCAN+rVV10's. One-shot HSE06 is HSE06's energy and levels on r²SCAN+rVV10's orbitals, without self-consistency. There is no vibrational energy, substrate or electrode. The learned potential PET-MAD, with an electrostatic term of ours, relaxed 245 arrangements of a face on 1 cut between the layers of cations, with the inside held, and then 10 whole films. It also relaxed 3 starts made from the forms that like films take at another thickness or strain, in a smaller cell or in a like compound. With steps from PET-MAD, r²SCAN+rVV10 relaxed 1 structure. No larger cell was searched, and no other phase unless this film or a like one fell into it. Every atom was free, with no symmetry. The other functionals' values are single points on that structure and on its crystal's. By our own marks, a film keeps its phase if at most a twentieth of its middle layers' bonds break, as few are new, and as vectors they lie within 0.42 Å of the crystal's on average. A bond that moves by over 1.2 Å counts as broken.", "known_errors": ["r²SCAN+rVV10's bare surface energies, as means over Wulff shapes, against 17 measured on oxides, nearly all by calorimetry on powders: 28% off on average (our mark is 25%), and 7 are too large in size; the changes between them are 79% off (mark 50%), and 37 of 49 go the right way. This missed our marks. The measurements disagree too: monoclinic ZrO2 has 3.45 J/m² by its heat of solution (Radha et al., 2009), and 1.93 by that of adsorbing water (Drazin and Castro, 2015).", "r²SCAN+rVV10's shifts of the outer atoms, against 18 from diffraction on TiO2, Al2O3, MgO and ZnO: 64% off on average (our mark is 40%), and 12 are too large in size; 16 of 18 have the right sign. This missed our marks.", "The crystals' ionisation energies in HSE06, one-shot or self-consistent, against 9 from photoemission on oxides and GaN: 7% off on average (our mark is 10%), and 3 are too large in size; the changes between them are 71% off (mark 50%), and 24 of 27 go the right way. This missed our marks.", "A search with twice the effort, from another seed, found a lower form, by over 0.02 J/m², in 0 of 40 bare films that keep their phase. The largest gain was 0.00 J/m², or 0% of their mean surface energy.", "The records give the forms so found, but a film with no such start may have missed as much.", "In PBEsol, Quantum ESPRESSO's energies for each area differ from VASP's by 1.1% on average, in 82 of our bare films.", "On average over the 348 of our bare HfO2 films that had both, one-shot HSE06 differs from self-consistent HSE06 by 0.3% in the energy for each area, +0.05 eV (+0.6%) in the ionisation energy and +0.13 eV (+2.5%) in the gap.", "Another code, our DFT code, with its own PAW files, puts the polar, antipolar and tetragonal crystals' r²SCAN+rVV10 energies over the monoclinic's within 2.1 meV per cation of VASP's, and within 3.5%."], "thickness_at_the_crystal's_density_nm": 1.59, "r²SCAN+rVV10_phase": "Of the 50 bonds that its middle has as cut, it has broken 0, and it has made 0 new. As vectors they lie 0.22 Å from the crystal's. The coordination there is 6.8. So it keeps its phase.", "energies": {"about": "The film's energy over that of its crystal under the same strain, for the area of its two faces, so it's their mean.", "surface_energy_J_per_m2": {"r²SCAN+rVV10": 1.397, "r²SCAN": 1.12, "PBEsol": 1.059, "LDA": 1.319, "one-shot HSE06": 0.968, "spread_as_percent_of_the_main_value": 31}, "the_compound's_usual_phase": "monoclinic (P2₁/c)", "the_film's_energy_over_that_phase's_crystal_meV_per_cation": {"r²SCAN+rVV10": 452.2, "r²SCAN": 397.9, "PBEsol": 363.0, "LDA": 384.5, "one-shot HSE06": 353.2}, "its_own_crystal's_part_of_that_meV_per_cation": {"r²SCAN+rVV10": 94.9, "r²SCAN": 111.4, "PBEsol": 92.0, "LDA": 47.2, "one-shot HSE06": 105.7}}, "r²SCAN+rVV10_stress": {"about": "The film's stress beyond its crystal's, as the mean of its two faces. It's positive where a face would shrink, and x is along the cell's first axis.", "surface_stress_N_per_m": {"xx": 3.73, "yy": 5.55, "xy": 1.02}, "the_crystal's_own_GPa": {"xx": -14.52, "yy": -16.7, "xy": -1.98}}, "levels_eV": {"the_top's_vacuum_over_the_bottom's": {"r²SCAN+rVV10": 0.0, "r²SCAN": 0.0, "PBEsol": 0.0, "LDA": 0.0}, "about_the_edges": "Against the vacuum beside each face. The film's own edges are its last filled and first empty levels, wherever in the film they lie. The crystal's edges are those of the bulk, placed by the mean potential at the middle layers' cations, so they leave out surface states and confinement.", "the_film's_own_edges": {"r²SCAN+rVV10": {"top": {"ionisation_energy": 7.17, "electron_affinity": 2.76}, "bottom": {"ionisation_energy": 7.17, "electron_affinity": 2.76}, "gap": 4.41}, "one-shot HSE06": {"top": {"ionisation_energy": 7.92, "electron_affinity": 2.29}, "bottom": {"ionisation_energy": 7.92, "electron_affinity": 2.29}, "gap": 5.63}}, "the_crystal's_edges": {"r²SCAN+rVV10": {"top": {"ionisation_energy": 7.65, "electron_affinity": 2.93}, "bottom": {"ionisation_energy": 7.65, "electron_affinity": 2.93}, "gap": 4.72}, "one-shot HSE06": {"top": {"ionisation_energy": 8.4, "electron_affinity": 2.48}, "bottom": {"ionisation_energy": 8.4, "electron_affinity": 2.48}, "gap": 5.92}}}, "r²SCAN+rVV10_structure": {"about": "Coordinations are Hoppe's effective ones, with their weighted bond lengths. An anion's charge is Bader's, with its hydrogens'. A face's anions are those down to 1.2 Å under its outer layer of cations.", "space_group_within_0.05_A": "P-1", "its_cut_leaves_two_like_faces": true, "the_crystal": {"coordination": 6.8, "bond_A": 2.102, "bader_charge_e": 2.64, "anions": ["4 O on 3 cations at 2.06 Å, -1.30 e", "4 O on 4 cations at 2.15 Å, -1.34 e"]}, "layers_of_cations_from_the_top": {"coordination": [5.9, 6.8, 6.8, 6.8, 5.9], "bond_A": [2.089, 2.102, 2.101, 2.102, 2.089], "bader_charge_e": [2.62, 2.64, 2.64, 2.64, 2.62]}, "spacings_between_them_A": [3.231, 3.233, 3.233, 3.231], "their_changes_from_the_crystal's_percent": [1.4, 1.5, 1.5, 1.4], "each_face's_anions_and_any_foreign_ones_inside": {"top": ["1 O on 2 cations at 1.96 Å, -1.21 e", "4 O on 3 cations at 2.10 Å, -1.32 e", "2 O on 4 cations at 2.16 Å, -1.35 e"], "bottom": ["1 O on 2 cations at 1.96 Å, -1.21 e", "4 O on 3 cations at 2.10 Å, -1.32 e", "2 O on 4 cations at 2.16 Å, -1.35 e"]}, "cell_A": [[6.492, 0.0, 0.0], [3.125, 6.313, 0.0], [0.0, 0.0, 29.5]], "fractional_positions": {"O": "0.7457 0.2491 0.7620; 0.1398 0.3595 0.7489; 0.6695 0.8653 0.7450; 0.1194 0.8940 0.7338; 0.3762 0.5188 0.7152; 0.7861 0.5407 0.6933; 0.3291 0.0695 0.6867; 0.7269 0.1411 0.6779; 0.0501 0.6568 0.6522; 0.4320 0.7331 0.6403; 0.9829 0.2571 0.6337; 0.3942 0.2915 0.6133; 0.6677 0.9006 0.6072; 0.0765 0.9319 0.5848; 0.6313 0.4573 0.5784; 0.0136 0.5407 0.5675; 0.3449 0.0360 0.5421; 0.7238 0.1200 0.5310; 0.2809 0.6429 0.5245; 0.6874 0.6749 0.5029; 0.9626 0.2876 0.4971; 0.3691 0.3196 0.4755; 0.9262 0.8425 0.4690; 0.3051 0.9266 0.4580; 0.6363 0.4219 0.4325; 0.0187 0.5052 0.4216; 0.5734 0.0306 0.4152; 0.9822 0.0620 0.3928; 0.2557 0.6711 0.3867; 0.6671 0.7055 0.3663; 0.2180 0.2294 0.3598; 0.5998 0.3058 0.3478; 0.9231 0.8213 0.3221; 0.3208 0.8929 0.3133; 0.8638 0.4218 0.3067; 0.2737 0.4437 0.2847; 0.5305 0.0685 0.2662; 0.9803 0.0973 0.2550; 0.5101 0.6030 0.2511; 0.9042 0.7135 0.2380", "Hf": "0.5044 0.2039 0.7311; 0.0180 0.6573 0.7205; 0.9694 0.2106 0.7136; 0.4568 0.7640 0.7112; 0.7969 0.5887 0.6215; 0.3111 0.0470 0.6120; 0.7488 0.1466 0.6081; 0.2712 0.5977 0.5968; 0.0864 0.9794 0.5122; 0.6094 0.4273 0.5023; 0.0405 0.5353 0.4977; 0.5635 0.9831 0.4878; 0.3787 0.3649 0.4032; 0.9011 0.8160 0.3919; 0.3388 0.9155 0.3880; 0.8531 0.3739 0.3785; 0.1932 0.1985 0.2888; 0.6805 0.7519 0.2864; 0.6319 0.3053 0.2795; 0.1455 0.7586 0.2689"}}, "run_times": ["a crystal's r²SCAN+rVV10 relaxation in VASP, with steps from PET-MAD, 3 runs (12 to 24 atoms): 415 to 482 s each on 16 vCPUs (AMD EPYC).", "a crystal's r²SCAN+rVV10 relaxation in VASP, with steps from PET-MAD, 7 runs (12 atoms): 264 to 1,072 s each on 8 vCPUs (AMD EPYC).", "a search of the faces with the learned potential PET-MAD, 2 runs (60 atoms): 151 to 235 s each on 16 vCPUs (AMD EPYC).", "a film's r²SCAN+rVV10 relaxation in VASP, with steps from PET-MAD (60 atoms): 532 s on 16 vCPUs (AMD EPYC).", "relaxations with the learned potential PET-MAD (60 atoms): 79 s on 8 vCPUs (AMD EPYC).", "a film's single points in VASP, in r²SCAN+rVV10, r²SCAN, PBEsol and the LDA, with Bader's charges by critic2 (60 atoms): 1,131 s on 16 vCPUs (AMD EPYC).", "a film's one-shot HSE06 single point in VASP, after one in r²SCAN+rVV10 (60 atoms): 1,196 s on 16 vCPUs (AMD EPYC).", "a crystal's single points in VASP, in r²SCAN+rVV10, r²SCAN, PBEsol and the LDA, with Bader's charges by critic2, 2 runs (12 atoms): 159 to 213 s each on 8 vCPUs (AMD EPYC).", "a crystal's one-shot HSE06 single point in VASP, after one in r²SCAN+rVV10, 3 runs (12 atoms): 135 to 283 s each on 8 vCPUs (AMD EPYC).", "a crystal's single points in VASP, in r²SCAN+rVV10, r²SCAN, PBEsol and the LDA, with Bader's charges by critic2 (12 atoms): 176 s on 16 vCPUs (AMD EPYC)."]}